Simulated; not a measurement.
{"formula": "Ca2NiPtSn4", "space_group": "Amm2", "property": "plasma frequency and Fermi velocity", "method": {"name": "r²SCAN", "program": "The DFT code and BoltzTraP2 26.3.1", "known_error": "In our tests on 28 metals, its plasma frequencies missed the measured ones by 13% in the median and were mostly too high, most of all in the magnets Fe and FeSn, at 1.7 and 2.6 times the measured."}, "notes": ["BoltzTraP2 interpolated the bands from 3678 irreducible k-points. The sums over the Fermi surface are at 300 K, without spin–orbit coupling. The plasma frequency is Drude's, unscreened. All electrons are taken to have one mean free path λ, which isn't calculated. Correlations that make electrons heavier are left out."], "structure": {"cell": {"a": 7.455, "b": 4.301, "c": 11.209}, "sites": [["Ca", "2a", 0, 0, 0], ["Ca", "2b", 0.5, 0, 0.1295], ["Ni", "2a", 0, 0, 0.27], ["Pt", "2b", 0.5, 0, 0.8566], ["Sn", "4c", 0.1977, 0, 0.7074], ["Sn", "4c", 0.287, 0, 0.414]], "relaxed_in": "r²SCAN", "starting_structure": "a calculated one from the Open Quantum Materials Database"}, "values": {"plasma_frequency_eV": 4.48, "rms_fermi_velocity_1e5_m_per_s": 7.38, "resistivity_times_mean_free_path_1e-16_ohm_m2": 18.8, "lowest_plasma_frequency_eV": 4.31, "highest_plasma_frequency_eV": 4.8, "resistivity_times_mean_free_path_along_best_axis_1e-16_ohm_m2": 15.2, "resistivity_times_mean_free_path_along_worst_axis_1e-16_ohm_m2": 21.8}, "ground_state": {"method": "r²SCAN", "program": "dft", "energy_above_hull_meV_per_atom": 19, "magnetic_order": "none"}, "notes_on_the_results": {"notes": ["The plasma frequency is 4.80 eV along a, 4.32 along c and 4.31 along b, with a root mean square of 4.48. On their own k-mesh, these sums have 0.32 states per eV and atom at the Fermi level.", "The resistivity times λ is 15.2 × 10⁻¹⁶ Ω m² along a, 20.8 along c and 21.8 along b, with a harmonic mean of 18.8."]}, "run_times": {"this_property": ["r²SCAN single point with band energies (8 atoms, 240 k-points, bands at 90 k-points): 34 s on 4 vCPUs (AMD EPYC).", "r²SCAN single point with band energies, 9 runs (8 atoms, 240 k-points): from 19 s (bands at 228 k-points) to 66 s (bands at 1,839 k-points) on 16 vCPUs, summing to 5.0 min.", "BoltzTraP2, band interpolation and Boltzmann transport, 4 runs (8 atoms, 5 bands): from 5 s (90 irreducible k-points) to 13 s (1,304 irreducible k-points) on 4 vCPUs (AMD EPYC), summing to 32 s.", "BoltzTraP2, band interpolation and Boltzmann transport (8 atoms, 5 bands, 3,678 irreducible k-points): 41 s on 32 vCPUs (AMD EPYC).", "Together these used 1.8 vCPU-hours."]}}